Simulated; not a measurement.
{"film": "amorphous Na₂Si₂O₅", "guest": "Ru", "charge": "0", "method": "Plane-wave PAW DFT in our DFT code, at Γ, in fixed periodic cells with one added atom of the guest. Many starts were proposed by a learned potential, and r²SCAN found every structure here, with a cutoff of 330 eV, coarse grids and a held total spin. Energies are single points at those structures, with a free spin and the program's search for lower electronic states, in r²SCAN, r²SCAN+rVV10 and PBEsol at 570 eV, and in HSE06 and DD-PBE0 at 510 eV. (The cutoffs are smooth, and the program's warnings quote their upper ends, 10% higher.) Another method may prefer another site, spin or path than r²SCAN's. DD-PBE0 is PBE0 with 1/ε∞ of exact exchange, here 0.44. A full shell with a wide gap was tested for a magnetic state only in r²SCAN. There is no spin–orbit coupling, and no thermal or zero-point term. A cell's highest filled and lowest empty Kohn–Sham levels are given where they lie at the guest, shifted for its images, which can put them outside the gap.", "cells": "The film is modelled by 6 periodic cells, with no surface, which were chosen from 8 for a low energy, a wide gap and few dangling bonds. First the learned potential PET-MAD-S 1.6 quenched them from the melt at a median rate of about 70 K/ps, with springs to keep hot anions from pairing. r²SCAN, in an earlier build of our DFT code, then aged each by keeping whichever of over 100 local disturbances lowered it, and r²SCAN+rVV10 relaxed it to zero stress. This record uses 2 of them.", "check_against_measurements": "This film and charge haven't been checked. In the method's main check, which it missed, singly charged ions' barriers in SiO₂ and As₂Se₃ were about a quarter too low. Six looser comparisons were from 56% too low to 31% too high, and four disputed or doubtful measurements were missed by factors of 2 to 9.", "known_errors": "Cells' barriers scatter by a median 21% of their mean. A missed chain leaves a barrier too high, and a missed site too low. Searched twice as hard from another seed, 11 barriers under 2.8 eV moved by a mean of 7% (37% at worst). Higher ones are usually too high: 11 moved by a mean of 12% (39% at worst), mostly downwards. The RPA, at r²SCAN's structures, differed from 113 full shells' barriers by a mean of 4%, and VASP's r²SCAN from 14 barriers by 1%. In cells four times as large, 9 barriers at charge +1 moved by a mean of 1.4%, and 3 other saddles weren't found again. Real films have rarer and deeper traps, and other defects, than a few small cells do.", "film_alone": {"atoms_in_a_cell": {"Na": 24, "O": 60, "Si": 24}, "density_g_per_cm3": 2.49, "r²SCAN_permittivity_at_Γ_as_a_median_of_three_cells": {"static": 5.92, "optical": 2.27}, "gap_at_Γ_eV": {"r²SCAN": 4.28, "r²SCAN+rVV10": 4.16, "PBEsol": 3.69, "HSE06": 5.36, "DD-PBE0": 8.0}}, "definitions": "A cell's barrier is the highest top on the lowest chain of hops found that takes the guest from its lowest site to a site at least 10 Å away, and counts from the lowest site. The search, in r²SCAN, pulled the guest from the low sites in many directions, ran elastic bands between some of them, converged the saddles that mattered, and relaxed to both sides of each. The other methods were run only at the first site and r²SCAN's one or two highest tops, so they can miss their own highest. It's that atom's own barrier, with no field and no other defect. The charge is the whole cell's, and the barrier has no correction for its images. The film's strain energy is that of its atoms as they stand, with the guest taken away, over the untouched film. Its lasting change compares the last site with the first, each emptied and relaxed. Two of the film's atoms count as bonded up to 0.33 Å over their covalent radii's sum, unless both are Si, Ge, B or P and they share two or more N, O or C neighbours. A bond is listed as broken or made only if their distance also changes by over 0.5 Å, and a metal's contacts with metals, Si or Ge aren't listed.", "this_charge's_mean_energy_over_the_stablest_at_mid-gap_eV": {"r²SCAN": 1.28, "HSE06": 1.94}, "methods_spread_percent_of_r²SCAN's": 16, "methods_agree_on_the_cells'_order": true, "rates": {"about": "log₁₀ of the rate a second of such a move, from each method's mean barrier, with an assumed prefactor of 10¹³ a second, no field, and the film and the charge unchanged. An error of 0.2 eV is 1.5 powers of ten at 400 °C.", "100 °C": {"r²SCAN": -16.3, "r²SCAN+rVV10": -16.2, "PBEsol": -20.8, "HSE06": -17.4, "DD-PBE0": -16.0, "r²SCAN's_slowest_and_fastest_cells": [-23.7, -9.0]}, "400 °C": {"r²SCAN": -3.2, "r²SCAN+rVV10": -3.2, "PBEsol": -5.7, "HSE06": -3.8, "DD-PBE0": -3.1, "r²SCAN's_slowest_and_fastest_cells": [-7.4, 0.8]}}, "by_cell": {"cell 1": {"search": "7 paths that a learned potential proposed, 910 pulls (27 of them drawing together atoms of the film that had lost a bond) and 22 bands met 401 sites and 78 converged saddles, in 35,538 force calls, of which the last 14,199 gained little or nothing.", "r²SCAN": {"first_site": {"film's_bonds_changed": {"broken": {"Na–O": 8, "Si–O": 1}, "made": {"Na–O": 10}}, "neighbours_Å": "O 2.14, O 2.15, O 2.19, Si 2.20, O 2.25", "guest's_Bader_charge_e": 0.03, "cell's_moment_μB": 0, "highest_filled_level": {"over_the_film's_valence_edge_eV": 2.34, "share_on_the_guest": 0.8}, "film's_strain_energy_eV": 4.8, "atoms_within_3.6_Å_of_the_guest_xyz": "O -0.74 0.39 1.97; O -0.04 -2.15 -0.13; O 0.31 2.11 0.48; Si -2.04 -0.37 -0.74; O 0.52 -0.15 -2.18; Si -0.49 2.08 1.90; Na -1.12 2.36 -1.25; O -1.83 -1.33 -2.16; Na 1.93 -1.99 -1.65; O -2.93 -1.37 0.31; Si -0.45 -1.23 -3.06; Si 0.67 -3.14 0.88; O -3.01 0.84 -1.14; O 1.84 -2.27 1.65; Si -0.74 -0.56 3.28; Si 1.72 0.89 -2.85; Na 2.67 2.15 0.30; O 2.88 1.01 -1.75"}, "highest_top": {"distance_from_the_lowest_site_Å": 8.7, "film's_bonds_changed_since_then": {"broken": {"Na–O": 17}, "made": {"Na–O": 14, "Si–O": 1}}, "neighbours_Å": "O 2.08, O 2.09, O 2.35, Si 2.36, Na 3.27", "guest's_Bader_charge_e": 0.23, "cell's_moment_μB": 0.0, "guest's_Hirshfeld_moment_μB": 0.02, "highest_filled_level": {"over_the_film's_valence_edge_eV": 2.42, "share_on_the_guest": 0.76}, "film's_strain_energy_eV": 4.96, "atoms_within_3.6_Å_of_the_guest_xyz": "O 1.61 0.21 1.31; O 0.56 1.08 -1.70; O -1.05 -1.37 -1.59; Si 0.22 1.78 1.53; Na 1.90 -0.80 -2.03; Si -0.41 -2.79 -1.35; O 0.25 3.16 0.72; Na -1.74 2.74 -0.44; O -1.08 1.66 2.62; Si 3.13 0.63 0.87; Si -0.05 1.57 -3.07; O -0.45 -3.44 0.17; O 1.26 -2.96 -1.41; O 3.48 0.34 -0.64; O -2.13 -0.87 2.73"}, "hops": [{"top_eV": 2.05, "neighbours_at_the_top_Å": "O 2.16, Si 2.21, O 2.38, O 2.42, O 2.49, Na 2.98", "next_site_eV": 1.59, "neighbours_there_Å": "O 2.10, O 2.13, O 2.17, Si 2.31, O 2.44, Na 2.75, Na 2.93", "guest_moves_Å": 1.2, "film's_largest_move_Å": 2.0, "lesser_sites_passed": 1}, {"top_eV": 1.72, "neighbours_at_the_top_Å": "O 1.98, O 2.19, O 2.58, Na 2.73, Na 2.95", "next_site_eV": 1.67, "neighbours_there_Å": "O 2.13, O 2.21, O 2.24, O 2.26, Si 2.48, Na 2.65, Na 3.12", "guest_moves_Å": 6.7, "film's_largest_move_Å": 2.2, "lesser_sites_passed": 9}, {"top_eV": 2.46, "neighbours_at_the_top_Å": "O 2.03, O 2.11, O 2.14, Si 2.45, Na 2.77, Na 3.22", "next_site_eV": 1.7, "neighbours_there_Å": "O 2.01, O 2.10, O 2.17, O 2.32, Si 2.34, Si 2.35", "guest_moves_Å": 1.0, "film's_largest_move_Å": 1.6}, {"top_eV": 1.8, "neighbours_at_the_top_Å": "O 1.97, O 2.14, Si 2.29, Si 2.29, O 2.55, O 2.69, Na 3.00", "next_site_eV": 1.83, "neighbours_there_Å": "O 2.06, O 2.23, O 2.24, Si 2.25, Na 3.12", "guest_moves_Å": 2.2, "film's_largest_move_Å": 2.0, "lesser_sites_passed": 2}, {"top_eV": 2.72, "neighbours_at_the_top_Å": "O 2.08, O 2.09, O 2.35, Si 2.36, Na 3.27", "next_site_eV": 1.25, "neighbours_there_Å": "O 1.92, O 1.96, Si 2.27, Na 3.36", "guest_moves_Å": 2.1, "film's_largest_move_Å": 1.6, "lesser_sites_passed": 2}, {"top_eV": 2.3, "neighbours_at_the_top_Å": "O 2.09, O 2.12, O 2.18, Si 2.40, O 2.54, Na 2.76, Na 2.97", "next_site_eV": 1.69, "neighbours_there_Å": "O 2.15, O 2.16, O 2.19, Si 2.25, O 2.34", "guest_moves_Å": 2.7, "film's_largest_move_Å": 2.0, "lesser_sites_passed": 6}], "film's_bonds_changed_at_the_end": {"broken": {"Na–O": 14}, "made": {"Na–O": 11, "Si–O": 1}}, "lasting_change_in_the_film_eV": -0.45}}, "cell 2": {"search": "9 paths that a learned potential proposed, 254 pulls (8 of them drawing together atoms of the film that had lost a bond) and 9 bands met 138 sites and 38 converged saddles, in 10,761 force calls, of which the last 3,639 gained little or nothing.", "r²SCAN": {"lowest_site": {"film's_bonds_changed": {"broken": {"Na–O": 6, "Si–O": 2}, "made": {"Na–O": 5, "Si–O": 2}}, "neighbours_Å": "O 2.08, O 2.09, Si 2.27, O 2.41, O 2.52", "guest's_Bader_charge_e": 0.36, "cell's_moment_μB": 2.0, "guest's_Hirshfeld_moment_μB": 1.76, "highest_filled_level": {"over_the_film's_valence_edge_eV": 2.33, "share_on_the_guest": 0.72}, "lowest_empty_level": {"over_the_film's_valence_edge_eV": 3.41, "share_on_the_guest": 0.76}, "film's_strain_energy_eV": 5.81, "atoms_within_3.6_Å_of_the_guest_xyz": "O -1.29 1.57 -0.44; O 1.24 -1.68 -0.10; Si 1.62 1.56 -0.33; O -1.96 -1.38 -0.25; O -0.88 0.47 2.31; Na -2.84 0.37 0.77; Na 2.15 -0.72 1.95; Si 1.82 -1.91 -1.59; Si -0.69 3.02 -0.12; O 0.78 -1.20 -2.76; O 0.88 2.99 0.38; Na -0.40 1.52 -2.76; O 1.75 1.90 -1.89; Na -0.51 -3.16 0.05; Si -2.55 -1.57 -1.71; O 3.13 1.50 0.39; O -2.38 -0.16 -2.65"}, "highest_top": {"distance_from_the_lowest_site_Å": 2.0, "film's_bonds_changed_since_then": {"broken": {"Na–O": 6, "Si–O": 2}, "made": {"Na–O": 8, "Si–O": 2}}, "neighbours_Å": "O 2.22, O 2.25, Na 2.83, Na 2.92", "guest's_Bader_charge_e": 0.06, "cell's_moment_μB": 2.0, "guest's_Hirshfeld_moment_μB": 1.91, "highest_filled_level": {"over_the_film's_valence_edge_eV": 3.18, "share_on_the_guest": 0.84}, "film's_strain_energy_eV": 0.46, "atoms_within_3.6_Å_of_the_guest_xyz": "O 0.75 0.45 -2.04; O -1.33 1.36 1.21; O -0.17 -1.96 1.93; Na 0.60 2.65 0.78; Na -1.85 -1.83 -1.31; Si 0.61 2.12 -2.19; O -0.93 2.50 -1.74; Na -2.81 1.37 -0.60; Si -1.77 0.71 2.58; Si 0.68 -0.53 -3.36; O 1.75 2.78 -1.22; Si -1.76 -2.14 2.15; O -2.51 -0.73 2.40; O 2.24 -1.15 2.50; O 0.24 -2.07 -2.93"}, "hops": [{"top_eV": 1.63, "neighbours_at_the_top_Å": "O 2.22, O 2.25, Na 2.83, Na 2.92", "next_site_eV": 1.17, "neighbours_there_Å": "O 2.17, O 2.25, Na 2.96, Na 3.11", "guest_moves_Å": 2.7, "film's_largest_move_Å": 2.1, "lesser_sites_passed": 5}, {"top_eV": 1.42, "neighbours_at_the_top_Å": "O 2.28, O 2.51, Na 3.00, Na 3.04", "next_site_eV": 0.13, "neighbours_there_Å": "O 2.03, O 2.07, Na 2.73, Na 2.75, Na 3.33", "guest_moves_Å": 4.1, "film's_largest_move_Å": 0.5, "lesser_sites_passed": 2}, {"top_eV": 1.35, "neighbours_at_the_top_Å": "O 2.06, O 2.71, Na 2.84, Na 2.95, Na 3.39, Na 3.52", "next_site_eV": 1.07, "neighbours_there_Å": "O 2.10, O 2.18, Na 2.90, Na 2.94, Na 3.04", "guest_moves_Å": 2.6, "film's_largest_move_Å": 0.7, "lesser_sites_passed": 2}, {"top_eV": 1.31, "neighbours_at_the_top_Å": "O 2.05, Na 2.82, Na 2.92, Na 3.38", "next_site_eV": 0.61, "neighbours_there_Å": "O 2.09, O 2.21, Na 2.78, Na 2.95", "guest_moves_Å": 1.8, "film's_largest_move_Å": 2.2, "lesser_sites_passed": 1}, {"top_eV": 1.49, "neighbours_at_the_top_Å": "O 2.04, O 2.39, Na 3.11", "next_site_eV": 0.79, "neighbours_there_Å": "O 1.98, O 2.10, Na 2.75, Na 3.15, Na 3.21", "guest_moves_Å": 2.7, "film's_largest_move_Å": 1.3, "lesser_sites_passed": 1}, {"top_eV": 1.41, "neighbours_at_the_top_Å": "O 2.10, O 2.24, O 2.72, Na 2.78, Na 2.99", "next_site_eV": 1.37, "neighbours_there_Å": "O 2.17, O 2.19, O 2.62, Na 2.81, Na 3.05", "guest_moves_Å": 1.6, "film's_largest_move_Å": 0.7, "lesser_sites_passed": 1}], "film's_bonds_changed_at_the_end": {"broken": {"Na–O": 8, "Si–O": 2}, "made": {"Na–O": 10, "Si–O": 2}}, "lasting_change_in_the_film_eV": -0.6}}}, "doubts": ["Some of these results are doubtful; see the notes after them."], "notes_on_the_results": {"doubts": ["At the highest top in cell 1, the state in HSE06 and DD-PBE0 has a moment of about 2 μB, but the structure was found with 0."]}, "run_times": ["further relaxations at one charge, in r²SCAN at the searches' cutoff, in our DFT code, 2 runs (109 atoms): 1,628 to 4,452 s each on 16 vCPUs (Intel Xeon).", "a stretch of the search for hops, in r²SCAN at the searches' cutoff, in our DFT code, 2 runs (109 atoms): 3,823 to 8,034 s each on 16 vCPUs (AMD EPYC, Intel Xeon).", "searches for saddles and their ends with a learned potential, and not DFT, 4 runs (109 atoms): 522 to 978 s each on one shared H100.", "saddles from proposed paths, in r²SCAN at the searches' cutoff, in our DFT code (109 atoms): 11,774 s on 16 vCPUs (Intel Xeon).", "a stretch of the search for hops, in r²SCAN at the searches' cutoff, in our DFT code, 4 runs (109 atoms): 746 to 1,851 s each on one H100.", "single points in r²SCAN, with the search for lower states, in our DFT code, 8 runs (108 to 109 atoms): 115 to 1,978 s each on 8 vCPUs (AMD EPYC, AMD EPYC 9755, Intel Xeon).", "single points in r²SCAN, then r²SCAN+rVV10, then PBEsol, with the search for lower states, in our DFT code, 5 runs (109 atoms): 590 to 1,177 s each on 8 vCPUs (Intel Xeon).", "single points in HSE06, then DD-PBE0, with the search for lower states, in our DFT code, 5 runs (109 atoms): 44 to 70 s each on one H100.", "relaxations of the film with the guest taken out, in r²SCAN at the searches' cutoff, in our DFT code, 2 runs (108 atoms): 412 to 914 s each on 4 vCPUs (AMD EPYC 9755, Intel Xeon).", "saddles from proposed paths, in r²SCAN at the searches' cutoff, in our DFT code (109 atoms): 517 s on one H100."]}